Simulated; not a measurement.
{"formula": "Ni7Cu4Zn", "space_group": "P-1", "property": "orbital make-up of the electronic states", "method": {"name": "r²SCAN, with Löwdin's projections of the states", "program": "our DFT code", "known_error": "In our tests on 61 crystals, our DFT code and VASP agreed within 0.05 eV on a centre and 1 point on a share nine times in ten, but another choice of orbitals often changes a share by 10 to 60% of itself, and typically moves a centre by 0.1 eV, or by 0.3 for an early metal's d and 0.7 for a metal's p."}, "notes": ["Our DFT code projects the states on free atoms' orbitals, made orthogonal by Löwdin's method, and our own script averages over energy, so counts and shares are approximate.", "A shell's centre is the mean energy of the middle 80% of its filled states, over all its element's atoms, and its marks are the means around their 10% and 90% points. Its count includes its share of the bonds, so a formally empty shell has one too.", "In our tests against measurement (in arXiv:1505.05245 and arXiv:2007.11150), r²SCAN put the d states of Zn and Cd 1.6 to 3.2 eV too high.", "Energies are from the Fermi level, and states are counted down to −12 eV, or −17 for Zn 3d. A shell may have gaps between its marks, so its centre is a mean and needn't be a level. Weight in a distant band can pull a mark far out, and the centre too.", "Densities of states are of both spins, and are converged to about 5%, except beside narrow peaks and in dips. Those at the Fermi level are averaged over about 0.1 eV, so beside a steep edge they take in its tail.", "The rest of the states lies in shells that aren't named, such as most elements' outer s, or in no orbital, as between the atoms. Most metals' empty p shells aren't projected on, so their neighbours' counts and shares take in part of that weight.", "The remaining notes are on the crystal's structure and ground state.", "r²SCAN can give a metal moments that are too large, or that the real one lacks, and can choose the wrong order."], "caution": "The crystal's structure or ground state is in some doubt; see the notes after the results.", "structure": {"cell": {"a": 4.301, "b": 5.001, "c": 6.583, "alpha": 100.98, "beta": 108.79, "gamma": 89.92}, "sites": [["Ni", "1a", 0, 0, 0], ["Ni", "2i", 0.0036, 0.1673, 0.6686], ["Ni", "2i", 0.4952, 0.2466, 0.9977], ["Ni", "2i", 0.5013, 0.4155, 0.6677], ["Cu", "2i", 0.0009, 0.668, 0.6648], ["Cu", "2i", 0.4999, 0.0835, 0.334], ["Zn", "1c", 0, 0.5, 0]], "relaxed_in": "r²SCAN", "starting_structure": "a calculated one from the Alexandria database"}, "values": {"filled_shells": {"Ni 3d": {"electrons_per_atom": 8.9, "centre_eV": -1.84, "lower_mark_eV": -3.9, "upper_mark_eV": -0.5}, "Cu 3d": {"electrons_per_atom": 9.8, "centre_eV": -3.07, "lower_mark_eV": -4.5, "upper_mark_eV": -1.4}, "Zn 3d": {"electrons_per_atom": 10.0, "centre_eV": -7.45, "lower_mark_eV": -7.6, "upper_mark_eV": -6.7}}, "states_at_the_fermi_level_per_eV_per_atom": 0.93, "mean_states_per_eV_per_atom_in_ranges_from_the_fermi_level": {"−1.5 to 0 eV": 1.86, "−0.3 to 0 eV": 1.02, "0 to 0.3 eV": 0.78, "0 to 1.5 eV": 0.44}, "shares_at_the_fermi_level_percent": {"Ni 3d": 80, "Cu 3d": 8, "the rest": 12}, "states_at_the_fermi_level_per_eV_per_atom_of_its_element": {"Ni 3d": 1.29, "Cu 3d": 0.22, "Zn 3d": 0.013}}, "ground_state": {"method": "r²SCAN", "program": "our DFT code", "energy_above_hull_meV_per_atom": 51, "magnetic_order": "ferromagnetic", "kind_of_order_is_decided_in_this_method": false}, "notes_on_the_results": {"notes": ["Within 1.5 eV of the Fermi level the density of states, per eV and atom and averaged over about 0.1 eV, is highest (2.82) at −0.75 eV. Within 1.5 eV of the Fermi level it is lowest (0.30) at the upper end of that range.", "The remaining notes are on the crystal's structure and ground state.", "The magnetic order is undecided, since the lowest states are too close to rank with confidence."]}, "run_times": {"this_property": ["Our DFT code, r²SCAN single point with density of states (12 atoms, 378 k-points, 2,464-point k-mesh for the density of states, spin-polarised): 4.8 min on 16 vCPUs (AMD EPYC)."]}}